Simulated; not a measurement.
{"material": "amorphous W₆₄Ni₃₆", "nominal_atomic_percent": {"Ni": 36.0, "W": 64.0}, "how_its_cells_were_made": "The learned potential PET-MAD-S 1.6 cooled 6 melts of about 100 atoms (starting temperature 2500 to 2900 K) at 20 to 22 K/ps, with its pressure corrected to DFT's, to 45% of their starting temperature, and then to 300 K in a few ps. VASP, in r²SCAN at one k-point, without spin, then relaxed each glass's atoms and volume at 0 K. So fast a quench leaves more disorder than a real glass has, and the composition may really crystallise or unmix.", "cells": 5, "density": {"method": "The volume that VASP's r²SCAN gave after the learned potential's quench.", "known_error": "Against 31 measured amorphous metals it was 3% high on average, and its root-mean-square error in a change was 9%.", "g_per_cm3": 16.2}, "resistivity": {"method": "Calculated by the Kubo–Greenwood formula, in r²SCAN without spin, by our plane-wave PAW DFT code, at 500 eV on a shifted 3×3×3 mesh. The formula's delta function is broadened to a half-width of 0.1 eV at 1/e of its height. The cells' conductivities are averaged over the axes and then over the cells. The structure is VASP's relaxed one, with no thermal motion, so the temperature enters only by the Fermi function. Spin–orbit coupling, localisation beyond the cell, and a real sample's impurities, voids and surfaces are left out.", "known_error": "It narrowly missed our bar on 93 measured amorphous metals with under 40% of Mn, Fe and Co. It was about 10% low on average, and the root-mean-square error of the logarithm was 26% (32% among films), against 53% for one constant. By a split made afterwards, the 71 that are based on transition metals give 21% against 28%, with 83% of clearly different pairs in the right order, where our bar is 85%. All ten that measure over 300 µΩ cm came out at 0.4 to 0.7 of that. Only one of the 93 held nitrogen, and none was a boride or phosphide of an early transition metal.", "numerical_tests": "In tests on other cells, a 4×4×4 mesh moved seven resistivities by −2 to +7%. In PBEsol, 200 atoms moved three glasses' by about 1%, and raised a better conductor's by 19%. Our own sum on VASP's matrix elements agreed within 3% in three cells, in r²SCAN and PBEsol.", "cautions": ["Some of these results are doubtful; see the notes after them."], "at_300_k_microohm_cm": 139.0, "its_standard_error_over_the_cells": 3.0, "by_cell_microohm_cm": {"1": 147.0, "2": 137.0, "3": 143.0, "4": 130.0, "5": 139.0}, "at_other_broadenings_microohm_cm": {"0.05 eV": 144.0, "0.2 eV": 136.0, "0.4 eV": 131.0}, "notes_on_the_results": {"cautions": ["In cell 2, Bragg reflections are stronger than in most of our glasses, and such partial order can lower the resistivity.", "In cells 3 and 5, the program found no broadening at which the conductivity is level at 300 K.", "Among the checked alloys that were calculated at 100 to 200 µΩ cm, one constant did as well as this method (22%), so a small difference from another such alloy may not be real."]}}, "thermal_conductivity": {"method": "The electrons' part is from the same Kubo–Greenwood sums, in r²SCAN without spin, by our plane-wave PAW DFT code. The vibrations' part is by the harmonic theory of Allen and Feldman, in r²SCAN without spin, by our plane-wave PAW DFT code. That relaxed the atoms of cells 1 and 2 again, and found the force constants by perturbation theory, at 500 eV and Γ with the levels smeared by 0.2 eV. They were interpolated to 4×4×4 wavevectors, and the theory's delta function was given a standard deviation of 0.5 to 0.51 meV. The structure is frozen at every temperature. Anharmonicity and the long free paths of sound waves are left out.", "known_error": "It failed our check on 17 totals from laboratories, with a root-mean-square error of the logarithm of 44%, against 42% for a guess from one resistivity for all. Without one paper's three Fe–Sn films, whose values are indirect, those are 27 and 39%. By a split made afterwards, the seven non-magnetic ones, all bulk glasses of Zr or Pd, give 9 and 15%, but are too few to judge by. The electrons' part has the resistivity's error. In five non-magnetic glasses the vibrations' part was 0.4 to 0.8 of what the measured total leaves after the Wiedemann–Franz law. Only room temperature was compared.", "total_at_300_k_w_per_m_k": 5.88, "electrons_part_at_300_k_w_per_m_k": 5.31, "their_lorenz_number_v2_per_k2": 2.46e-08, "vibrations_part_at_300_k_w_per_m_k": 0.57, "total_by_temperature_w_per_m_k": {"100 K": 2.22, "150 K": 3.17, "200 K": 4.08, "250 K": 4.98, "300 K": 5.88, "400 K": 7.67, "500 K": 9.48, "600 K": 11.3}}, "thermopower": {"method": "The same Kubo–Greenwood sums, in r²SCAN without spin, by our plane-wave PAW DFT code.", "known_error": "It isn't converged in the mesh or the broadening, and halving or doubling that flipped its sign in about a third of 270 alloys. In three papers' nine glasses, eight of them based on Ca or Ga, its sign was right, and its root-mean-square error was 4 µV/K, against 6 for guessing zero. It didn't follow their changes with composition.", "at_300_k_microvolt_per_k": 2.5, "its_standard_error_over_the_cells": 2.0, "at_other_broadenings_microvolt_per_k": {"0.05 eV": 1.6, "0.2 eV": 2.3}}, "density_of_states": {"method": "Our sums over the same levels, in r²SCAN without spin, by our plane-wave PAW DFT code, each broadened by exp(−x²/s²) with s = 0.15 eV, and counting both spins.", "known_error": "It wasn't checked against measurements. A measured Sommerfeld coefficient is larger than the bare one, by the electrons' coupling to vibrations and spins.", "at_the_fermi_level_per_ev_and_atom": 0.78, "bare_sommerfeld_coefficient_mj_per_k2_and_mole_of_atoms": 1.8, "by_depth_below_the_fermi_level_per_ev_and_atom": {"0.5 eV": 1.0, "1 eV": 1.19, "1.5 eV": 1.41, "2 eV": 1.49, "2.5 eV": 1.6, "3 eV": 1.73, "3.5 eV": 1.56, "4 eV": 1.07, "4.5 eV": 0.71, "5 eV": 0.8, "5.5 eV": 0.83, "6 eV": 0.39, "6.5 eV": 0.24, "7 eV": 0.1, "7.5 eV": 0.13, "8 eV": 0.07}}, "thermodynamics": {"method": "Our harmonic sums over the modes of cells 1 and 2, in r²SCAN without spin, by our plane-wave PAW DFT code, at constant volume and with no part for electrons or spins.", "known_error": "They weren't checked against measurements. They leave out anharmonicity, expansion, the glass transition and the configurational entropy.", "heat_capacity_j_per_g_k": {"100 K": 0.118, "150 K": 0.146, "200 K": 0.159, "250 K": 0.166, "300 K": 0.17, "400 K": 0.174, "500 K": 0.176, "600 K": 0.177}, "vibrational_entropy_at_300_k_j_per_k_and_mole_of_atoms": 35.4, "zero_point_energy_mev_per_atom": 29.4}, "notes_on_the_results": {"remarks": ["One melt gave no relaxation. The relaxation stalled."]}, "run_times": ["r²SCAN ground state and Kubo–Greenwood sums in our DFT code, 5 runs (100 atoms): 281 to 310 s each on 16 vCPUs (AMD EPYC).", "r²SCAN relaxation, perturbation theory and Allen–Feldman sums in our DFT code, 2 runs (100 atoms): 910 to 952 s each on 16 vCPUs (AMD EPYC)."]}